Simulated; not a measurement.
{"formula": "Co2Rh3Ir3", "space_group": "Immm", "property": "Bader charges", "method": {"name": "r²SCAN, with Bader's analysis of the density", "program": "our DFT code", "known_error": "In our tests on over 100 crystals, our DFT code's and VASP's mean charges of an element differed by 0.01 e in the median, and by about 0.3 e at most, in perchlorates, where our DFT code's match a calculation with all the electrons."}, "notes": ["Sites are numbered by element in the order of the structure's list, and are given only where an element's atoms differ by 0.05 e or more.", "A Bader charge is not an oxidation state: in a salt it's usually smaller, and in an alloy it also counts how the atoms share the space.", "Our own script averages the atoms' charges, and gives any maximum of the density on a bond between two like atoms of a non-metal or metalloid to those atoms.", "Electrons between the atoms, as in an electride, count as an atom's unless the density has a maximum there.", "The values leave out spin–orbit coupling.", "The remaining notes are on the crystal's structure and ground state.", "r²SCAN puts the magnetic metals Cr, Fe and Co too low in energy beside many of their compounds, so one that has been made can seem unstable, most of all where that element is among its competing phases.", "r²SCAN can give a metal moments that are too large, or that the real one lacks, and can choose the wrong order."], "structure": {"cell": {"a": 3.804, "b": 3.811, "c": 14.638}, "sites": [["Co", "4i", 0, 0, 0.249], ["Rh", "2a", 0, 0, 0], ["Rh", "4j", 0.5, 0, 0.1298], ["Ir", "2c", 0.5, 0.5, 0], ["Ir", "4j", 0.5, 0, 0.3689]], "relaxed_in": "r²SCAN", "starting_structure": "a calculated one from the Alexandria database"}, "values": {"mean_charges_e": {"Co": 0.42, "Rh": -0.01, "Ir": -0.27}, "charges_of_unlike_sites_e": {"Rh1": 0.12, "Rh2": -0.07, "Ir1": -0.09, "Ir2": -0.36}, "mean_basin_volumes_Å3": {"Co": 9.9, "Rh": 13.3, "Ir": 15.4}}, "ground_state": {"method": "r²SCAN", "program": "our DFT code", "energy_above_hull_meV_per_atom": 50, "magnetic_order": "ferromagnetic"}, "run_times": {"this_property": ["Our DFT code, r²SCAN single point with Bader charges (8 atoms, 972 k-points, spin-polarised): 66 s on 16 vCPUs (Intel Xeon)."]}}